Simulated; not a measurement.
{"formula": "Ba2Mg16Zn", "space_group": "R3m", "property": "Bader charges", "method": {"name": "r²SCAN, with Bader's analysis of the density", "program": "our DFT code", "known_error": "In our tests on over 100 crystals, our DFT code's and VASP's mean charges of an element differed by 0.01 e in the median, and by about 0.3 e at most, in perchlorates, where our DFT code's match a calculation with all the electrons."}, "notes": ["Sites are numbered by element in the order of the structure's list, and are given only where an element's atoms differ by 0.05 e or more.", "A Bader charge is not an oxidation state: in a salt it's usually smaller, and in an alloy it also counts how the atoms share the space.", "Our own script averages the atoms' charges, and gives any maximum of the density on a bond between two like atoms of a non-metal or metalloid to those atoms.", "Electrons between the atoms, as in an electride, count as an atom's unless the density has a maximum there."], "values": {"mean_charges_e": {"Ba": 1.06, "Mg": 0.03, "Zn": -1.57}, "charges_of_unlike_sites_e": {"Mg1": 0.56, "Mg2": -0.57, "Mg3": 0.09, "Mg4": 0.61, "Mg5": -0.09}, "mean_basin_volumes_Å3": {"Ba": 32.0, "Mg": 24.0, "Zn": 36.9}, "electrons_outside_the_atoms_per_formula_unit": 0.97}, "structure": {"cell": {"a": 10.547, "c": 15.426}, "sites": [["Ba", "3a", 0, 0, 0], ["Ba", "3a", 0, 0, 0.3275], ["Mg", "3a", 0, 0, 0.579], ["Mg", "9b", 0.1646, 0.8354, 0.8427], ["Mg", "9b", 0.1676, 0.8324, 0.1518], ["Mg", "9b", 0.1695, 0.8305, 0.4975], ["Mg", "18c", 0.0001, 0.2916, 0.6644], ["Zn", "3a", 0, 0, 0.7684]], "relaxed_in": "r²SCAN", "starting_structure": "a calculated one from the Alexandria database"}, "ground_state": {"method": "r²SCAN", "program": "our DFT code", "energy_above_hull_meV_per_atom": 28, "magnetic_order": "none"}, "notes_on_the_results": {"notes": ["The density has maxima away from the nuclei, whose 0.97 electrons per formula unit belong to no atom.", "The basins leave out 2% of the cell, where the density is under 0.001 electrons per bohr³ or belongs to no atom."]}, "run_times": {"this_property": ["Our DFT code, r²SCAN single point with Bader charges (19 atoms, 200 k-points): 45 s on 16 vCPUs (AMD EPYC)."]}}